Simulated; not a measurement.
{"formula": "NbVF6", "space_group": "Fm-3m", "property": "lattice thermal conductivity", "of": {"temperature_K": 300}, "method": {"name": "harmonic phonons by finite displacements in r²SCAN+U", "program": "Our DFT code for the forces and phonopy 4.13 for the interpolation, with our own scripts for the force constants and sums", "known_error": "In our tests of r²SCAN, 11 of 136 crystals with a measured structure had an imaginary mode, and in 7 crystals whose lowest mode was at 20i to 73i cm⁻¹, VASP's lay within 9 cm⁻¹ of it."}, "notes": ["Its magnetic state has less symmetry than its space group, as has any distortion that comes with it, which can split modes, and where it makes two kinds of one named point, the softer is listed.", "The remaining notes are on the crystal's structure and ground state.", "r²SCAN+U can choose the wrong magnetic order, or give one to a crystal that really has none."], "caution": "Some of these results are doubtful; see the notes after them.", "structure": {"cell": {"a": 8.072}, "sites": [["Nb", "4a", 0, 0, 0], ["V", "4b", 0.5, 0.5, 0.5], ["F", "24e", 0.2462, 0, 0]], "relaxed_in": "r²SCAN+U (U = 1 eV on V)", "starting_structure": "a calculated one from the Materials Cloud three-dimensional crystals database, as copied in the data set Massive Atomic Diversity"}, "values": {"conductivity_W_per_m_K": null}, "ground_state": {"method": "r²SCAN+U", "program": "our DFT code", "energy_above_hull_meV_per_atom": 11, "magnetic_order": "antiferromagnetic"}, "notes_on_the_results": {"notes": ["No conductivity was calculated, since the Boltzmann equation needs every phonon to be real.", "There are imaginary modes at 3 of the 4 wavevectors that were calculated. The lowest calculated mode is 40i cm⁻¹ at Γ. It has 100% of its kinetic energy on F. F moves furthest. So the crystal would distort at 0 K, unless zero-point motion prevents it. Heat can make such a structure stable, which harmonic phonons can't show.", "The remaining notes are on the crystal's structure and ground state.", "Another structure of this formula, one from the Materials Project in space group R-3, lies 5 meV per atom below the crystal.", "In its magnetic order, a distortion strains the crystal by up to 0.7% and shifts atoms by up to 0.03 Å, which is averaged out in the structure that is given.", "The crystal has moments on Nb, which has no U, and in our tests on such compounds the gap in r²SCAN+U was typically a third of HSE06's."]}, "run_times": {"this_property": ["Our DFT code, r²SCAN+U single point, 25 runs (spin-polarised): from 12 s (16 atoms, 256 k-points) to 3.6 min (32 atoms, 128 k-points) on 16 vCPUs (AMD EPYC), summing to 40 min.", "Our DFT code, PBEsol+U single point, 5 runs (16 atoms, spin-polarised): from 5 s (36 k-points, light settings) to 9 s (150 k-points) on 4 vCPUs (AMD EPYC), summing to 34 s.", "Our DFT code, PBEsol+U search for the lowest filling of the orbitals, 2 runs (16 atoms, 18 k-points, spin-polarised, light settings): 3 to 28 s each on 4 vCPUs (AMD EPYC).", "Our DFT code, PBEsol+U relaxation (16 atoms, 36 k-points, spin-polarised, 7 steps): 17 s on 4 vCPUs (AMD EPYC).", "Our DFT code, PBEsol+U single point with band energies, 3 runs (16 atoms, 150 k-points, spin-polarised): from 10 s (bands at 36 k-points) to 13 s (bands at 66 k-points) on 16 vCPUs (AMD EPYC), summing to 34 s.", "Our DFT code, PBEsol+U DFPT permittivity and Born charges with their ground state (16 atoms, 96 k-points, 384-point k-mesh for the field's response in a reduced basis, spin-polarised): 4.0 min on 16 vCPUs (AMD EPYC).", "phonopy, phonon spectrum and thermal properties from given force constants (8 atoms): 3 s on 4 vCPUs (AMD EPYC).", "phonopy, phonon density of states from given force constants (8 atoms): 2 s on 4 vCPUs (AMD EPYC).", "Together these used 12 vCPU-hours."]}}